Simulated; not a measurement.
{"formula": "C4H7ClN2Na2O4S", "space_group": "Imma", "property": "infrared spectrum", "method": {"name": "r²SCAN+rVV10, from the harmonic vibrations at Γ and the Born charges, with the response to a field in r²SCAN", "program": "dft", "known_error": "In our tests of r²SCAN on 200 measured infrared and Raman lines of 41 crystals, half of the frequencies were within 1.6% and nine in ten within 7%, soft ones worst, but no intensity was compared with a measurement."}, "notes": ["By symmetry, the optical modes are 19Ag + 9B1g + 12B2g + 20B3g, seen in Raman spectra alone; 21B1u + 20B2u + 13B3u, seen in infrared spectra alone; and 9Au, seen in neither.", "Only a few kinds of bond are examined in naming a mode's motion, so it may also stretch others.", "The lines are at their harmonic, transverse frequencies. Stability away from Γ wasn't calculated. Intensities are areas, averaged over directions and for a mole of the formula as it's written. A relative one has the largest as 100, and is null where symmetry forbids the line. Brackets give the direction of the field that is absorbed. Only the main shares of the kinetic energy are given.", "Harmonic stretches of bonds to H lie several per cent above the real ones.", "The remaining notes are on the crystal's structure and ground state.", "The gap in r²SCAN+rVV10 is typically 20 to 30% too narrow, by our tests."], "caution": "Some of these results are doubtful; see the notes after them.", "values": {"infrared_active_lines": 54, "strongest_line_cm-1": 3294, "its_intensity_km_per_mol": 2751, "total_intensity_km_per_mol": 16817, "highest_polar_longitudinal_frequency_cm-1": 3588, "lines": [{"frequency_cm-1": 21, "symmetry": "B3u (∥ a)", "relative_intensity": 0, "raman_active": false, "kinetic_energy": "S 77%", "motion": "turns C₄H₃O₂N₂S groups"}, {"frequency_cm-1": 69, "symmetry": "B2g", "relative_intensity": null, "raman_active": true, "kinetic_energy": "S 90%", "motion": "turns C₄H₃O₂N₂S groups"}, {"frequency_cm-1": 72, "symmetry": "B3u (∥ a)", "relative_intensity": 0, "raman_active": false, "kinetic_energy": "Cl 44%, Na 18%, C 17%"}, {"frequency_cm-1": 81, "symmetry": "B1g", "relative_intensity": null, "raman_active": true, "kinetic_energy": "O 52%, Na 40%"}, {"frequency_cm-1": 82, "symmetry": "Ag", "relative_intensity": null, "raman_active": true, "kinetic_energy": "C 30%, O 29%, S 21%", "motion": "shifts C₄H₃O₂N₂S groups"}, {"frequency_cm-1": 93, "symmetry": "B2g", "relative_intensity": null, "raman_active": true, "kinetic_energy": "Na 46%, O 41%"}, {"frequency_cm-1": 95, "symmetry": "B3u (∥ a)", "relative_intensity": 0, "raman_active": false, "kinetic_energy": "Na 37%, O 29%"}, {"frequency_cm-1": 98, "symmetry": "Au", "relative_intensity": null, "raman_active": false, "kinetic_energy": "Na 44%, O 40%"}, {"frequency_cm-1": 103, "symmetry": "B1u (∥ c)", "relative_intensity": 1, "raman_active": false, "kinetic_energy": "Cl 49%, Na 21%"}, {"frequency_cm-1": 111, "symmetry": "B1g", "relative_intensity": null, "raman_active": true, "kinetic_energy": "O 66%", "motion": "turns C₄H₃O₂N₂S groups"}, {"frequency_cm-1": 113, "symmetry": "B3g", "relative_intensity": null, "raman_active": true, "kinetic_energy": "S 48%, O 19%", "motion": "shifts C₄H₃O₂N₂S groups"}, {"frequency_cm-1": 127, "symmetry": "Au", "relative_intensity": null, "raman_active": false, "kinetic_energy": "Cl 49%, O 35%"}, {"frequency_cm-1": 129, "symmetry": "B2u (∥ b)", "relative_intensity": 0, "raman_active": false, "kinetic_energy": "O 35%, S 27%", "motion": "turns C₄H₃O₂N₂S groups"}, {"frequency_cm-1": 130, "symmetry": "Ag", "relative_intensity": null, "raman_active": true, "kinetic_energy": "Na 68%, O 28%"}, {"frequency_cm-1": 134, "symmetry": "B3g", "relative_intensity": null, "raman_active": true, "kinetic_energy": "O 47%, C 30%", "motion": "turns C₄H₃O₂N₂S groups"}, {"frequency_cm-1": 136, "symmetry": "B2u (∥ b)", "relative_intensity": 3, "raman_active": false, "kinetic_energy": "Cl 70%"}, {"frequency_cm-1": 147, "symmetry": "Au", "relative_intensity": null, "raman_active": false, "kinetic_energy": "Cl 39%, O 32%"}, {"frequency_cm-1": 149, "symmetry": "B1u (∥ c)", "relative_intensity": 0, "raman_active": false, "kinetic_energy": "Cl 65%, Na 21%"}, {"frequency_cm-1": 150, "symmetry": "B2g", "relative_intensity": null, "raman_active": true, "kinetic_energy": "O 42%, C 35%"}, {"frequency_cm-1": 154, "symmetry": "B2g", "relative_intensity": null, "raman_active": true, "kinetic_energy": "N 56%, C 21%"}, {"frequency_cm-1": 159, "symmetry": "B3g", "relative_intensity": null, "raman_active": true, "kinetic_energy": "O 66%, Na 23%", "motion": "shifts H₂O groups"}, {"frequency_cm-1": 162, "symmetry": "B2u (∥ b)", "relative_intensity": 3, "raman_active": false, "kinetic_energy": "Na 44%, O 21%, S 15%"}, {"frequency_cm-1": 163, "symmetry": "B3g", "relative_intensity": null, "raman_active": true, "kinetic_energy": "Na 42%, O 41%"}, {"frequency_cm-1": 175, "symmetry": "B3u (∥ a)", "relative_intensity": 0, "raman_active": false, "kinetic_energy": "O 47%, N 34%", "motion": "bends C₄H₃O₂N₂S groups"}, {"frequency_cm-1": 178, "symmetry": "B1u (∥ c)", "relative_intensity": 0, "raman_active": false, "kinetic_energy": "Na 44%, O 31%, Cl 22%"}, {"frequency_cm-1": 178, "symmetry": "B1g", "relative_intensity": null, "raman_active": true, "kinetic_energy": "Na 93%"}, {"frequency_cm-1": 182, "symmetry": "B2u (∥ b)", "relative_intensity": 0, "raman_active": false, "kinetic_energy": "O 65%", "motion": "shifts H₂O groups"}, {"frequency_cm-1": 187, "symmetry": "Ag", "relative_intensity": null, "raman_active": true, "kinetic_energy": "O 75%", "motion": "shifts H₂O groups"}, {"frequency_cm-1": 190, "symmetry": "B1u (∥ c)", "relative_intensity": 1, "raman_active": false, "kinetic_energy": "O 78%", "motion": "shifts H₂O groups"}, {"frequency_cm-1": 213, "symmetry": "B3u (∥ a)", "relative_intensity": 0, "raman_active": false, "kinetic_energy": "Na 60%, Cl 29%"}, {"frequency_cm-1": 214, "symmetry": "B2u (∥ b)", "relative_intensity": 0, "raman_active": false, "kinetic_energy": "Cl 83%"}, {"frequency_cm-1": 217, "symmetry": "Au", "relative_intensity": null, "raman_active": false, "kinetic_energy": "O 53%, Na 42%"}, {"frequency_cm-1": 218, "symmetry": "B2g", "relative_intensity": null, "raman_active": true, "kinetic_energy": "O 52%, Na 46%"}, {"frequency_cm-1": 223, "symmetry": "B1g", "relative_intensity": null, "raman_active": true, "kinetic_energy": "N 39%, Na 30%, O 24%"}, {"frequency_cm-1": 226, "symmetry": "B3u (∥ a)", "relative_intensity": 2, "raman_active": false, "kinetic_energy": "C 33%, Na 29%, O 26%"}, {"frequency_cm-1": 232, "symmetry": "Au", "relative_intensity": null, "raman_active": false, "kinetic_energy": "N 68%, O 23%", "motion": "bends C₄H₃O₂N₂S groups"}, {"frequency_cm-1": 235, "symmetry": "B1g", "relative_intensity": null, "raman_active": true, "kinetic_energy": "O 34%, N 34%, Na 28%"}, {"frequency_cm-1": 236, "symmetry": "B3u (∥ a)", "relative_intensity": 3, "raman_active": false, "kinetic_energy": "Na 33%, O 31%, C 27%"}, {"frequency_cm-1": 238, "symmetry": "B3g", "relative_intensity": null, "raman_active": true, "kinetic_energy": "Na 74%"}, {"frequency_cm-1": 249, "symmetry": "B2g", "relative_intensity": null, "raman_active": true, "kinetic_energy": "C 53%, O 39%", "motion": "bends C₄H₃O₂N₂S groups"}, {"frequency_cm-1": 250, "symmetry": "B1u (∥ c)", "relative_intensity": 2, "raman_active": false, "kinetic_energy": "Na 43%, Cl 42%"}, {"frequency_cm-1": 287, "symmetry": "Ag", "relative_intensity": null, "raman_active": true, "kinetic_energy": "O 62%, Na 29%", "motion": "shifts H₂O groups"}, {"frequency_cm-1": 288, "symmetry": "B2u (∥ b)", "relative_intensity": 3, "raman_active": false, "kinetic_energy": "O 61%, Na 28%", "motion": "shifts H₂O groups"}, {"frequency_cm-1": 295, "symmetry": "B1u (∥ c)", "relative_intensity": 0, "raman_active": false, "kinetic_energy": "Na 51%, O 39%"}, {"frequency_cm-1": 298, "symmetry": "B3g", "relative_intensity": null, "raman_active": true, "kinetic_energy": "Na 48%, O 40%"}, {"frequency_cm-1": 310, "symmetry": "B2u (∥ b)", "relative_intensity": 0, "raman_active": false, "kinetic_energy": "O 39%, S 31%", "motion": "bends C₄H₃O₂N₂S groups"}, {"frequency_cm-1": 318, "symmetry": "B3g", "relative_intensity": null, "raman_active": true, "kinetic_energy": "O 40%, S 24%", "motion": "bends C₄H₃O₂N₂S groups"}, {"frequency_cm-1": 416, "symmetry": "B1u (∥ c)", "relative_intensity": 0, "raman_active": false, "kinetic_energy": "O 67%, S 27%", "motion": "bends C₄H₃O₂N₂S groups"}, {"frequency_cm-1": 419, "symmetry": "Ag", "relative_intensity": null, "raman_active": true, "kinetic_energy": "O 68%, S 27%", "motion": "bends C₄H₃O₂N₂S groups"}, {"frequency_cm-1": 475, "symmetry": "B1u (∥ c)", "relative_intensity": 4, "raman_active": false, "kinetic_energy": "C 38%, S 26%, O 17%", "motion": "bends C₄H₃O₂N₂S groups"}, {"frequency_cm-1": 478, "symmetry": "Ag", "relative_intensity": null, "raman_active": true, "kinetic_energy": "C 39%, S 26%, O 17%", "motion": "bends C₄H₃O₂N₂S groups"}, {"frequency_cm-1": 495, "symmetry": "B3u (∥ a)", "relative_intensity": 12, "raman_active": false, "kinetic_energy": "H 95%", "motion": "turns H₂O groups"}, {"frequency_cm-1": 496, "symmetry": "B1g", "relative_intensity": null, "raman_active": true, "kinetic_energy": "H 96%", "motion": "turns H₂O groups"}, {"frequency_cm-1": 530, "symmetry": "B2u (∥ b)", "relative_intensity": 4, "raman_active": false, "kinetic_energy": "N 37%, C 30%, O 24%", "motion": "bends C₄H₃O₂N₂S groups"}, {"frequency_cm-1": 534, "symmetry": "B3g", "relative_intensity": null, "raman_active": true, "kinetic_energy": "N 38%, C 29%, O 25%", "motion": "bends C₄H₃O₂N₂S groups"}, {"frequency_cm-1": 593, "symmetry": "B2g", "relative_intensity": null, "raman_active": true, "kinetic_energy": "H 87%", "motion": "turns H₂O groups"}, {"frequency_cm-1": 601, "symmetry": "B2u (∥ b)", "relative_intensity": 2, "raman_active": false, "kinetic_energy": "H 33%, O 29%, C 28%", "motion": "bends C₄H₃O₂N₂S groups"}, {"frequency_cm-1": 602, "symmetry": "Au", "relative_intensity": null, "raman_active": false, "kinetic_energy": "H 94%", "motion": "turns H₂O groups"}, {"frequency_cm-1": 605, "symmetry": "B1u (∥ c)", "relative_intensity": 3, "raman_active": false, "kinetic_energy": "O 46%, C 23%, H 17%"}, {"frequency_cm-1": 608, "symmetry": "B3g", "relative_intensity": null, "raman_active": true, "kinetic_energy": "O 36%, C 34%, H 16%", "motion": "bends C₄H₃O₂N₂S groups"}, {"frequency_cm-1": 609, "symmetry": "Ag", "relative_intensity": null, "raman_active": true, "kinetic_energy": "O 51%, C 25%", "motion": "bends C₄H₃O₂N₂S groups"}, {"frequency_cm-1": 610, "symmetry": "B3u (∥ a)", "relative_intensity": 0, "raman_active": false, "kinetic_energy": "C 75%, H 15%", "motion": "bends C₄H₃O₂N₂S groups"}, {"frequency_cm-1": 631, "symmetry": "B2g", "relative_intensity": null, "raman_active": true, "kinetic_energy": "C 74%", "motion": "bends C₄H₃O₂N₂S groups"}, {"frequency_cm-1": 640, "symmetry": "B1u (∥ c)", "relative_intensity": 9, "raman_active": false, "kinetic_energy": "H 77%, O 15%", "motion": "turns H₂O groups"}, {"frequency_cm-1": 647, "symmetry": "B2u (∥ b)", "relative_intensity": 1, "raman_active": false, "kinetic_energy": "H 71%, O 15%", "motion": "turns H₂O groups"}, {"frequency_cm-1": 670, "symmetry": "Ag", "relative_intensity": null, "raman_active": true, "kinetic_energy": "H 85%", "motion": "turns H₂O groups"}, {"frequency_cm-1": 679, "symmetry": "B3g", "relative_intensity": null, "raman_active": true, "kinetic_energy": "H 86%", "motion": "turns H₂O groups"}, {"frequency_cm-1": 705, "symmetry": "B1g", "relative_intensity": null, "raman_active": true, "kinetic_energy": "H 57%, C 39%", "motion": "bends C₄H₃O₂N₂S groups"}, {"frequency_cm-1": 706, "symmetry": "B2g", "relative_intensity": null, "raman_active": true, "kinetic_energy": "H 63%, C 25%", "motion": "bends C₄H₃O₂N₂S groups"}, {"frequency_cm-1": 716, "symmetry": "B3u (∥ a)", "relative_intensity": 1, "raman_active": false, "kinetic_energy": "H 49%, C 33%, N 17%", "motion": "bends C₄H₃O₂N₂S groups"}, {"frequency_cm-1": 720, "symmetry": "Au", "relative_intensity": null, "raman_active": false, "kinetic_energy": "H 53%, C 41%", "motion": "bends C₄H₃O₂N₂S groups"}, {"frequency_cm-1": 727, "symmetry": "B2g", "relative_intensity": null, "raman_active": true, "kinetic_energy": "H 94%", "motion": "turns H₂O groups"}, {"frequency_cm-1": 735, "symmetry": "B3u (∥ a)", "relative_intensity": 12, "raman_active": false, "kinetic_energy": "H 87%", "motion": "turns H₂O groups"}, {"frequency_cm-1": 736, "symmetry": "Au", "relative_intensity": null, "raman_active": false, "kinetic_energy": "H 71%, C 25%", "motion": "turns H₂O groups"}, {"frequency_cm-1": 742, "symmetry": "B1g", "relative_intensity": null, "raman_active": true, "kinetic_energy": "H 46%, C 41%"}, {"frequency_cm-1": 789, "symmetry": "B3u (∥ a)", "relative_intensity": 10, "raman_active": false, "kinetic_energy": "C 57%, H 37%", "motion": "bends C₄H₃O₂N₂S groups"}, {"frequency_cm-1": 794, "symmetry": "B2g", "relative_intensity": null, "raman_active": true, "kinetic_energy": "C 58%, H 40%", "motion": "bends C₄H₃O₂N₂S groups"}, {"frequency_cm-1": 801, "symmetry": "B1g", "relative_intensity": null, "raman_active": true, "kinetic_energy": "H 84%", "motion": "bends C₄H₃O₂N₂S groups"}, {"frequency_cm-1": 805, "symmetry": "Au", "relative_intensity": null, "raman_active": false, "kinetic_energy": "H 63%, C 21%", "motion": "bends C₄H₃O₂N₂S groups"}, {"frequency_cm-1": 810, "symmetry": "B3u (∥ a)", "relative_intensity": 0, "raman_active": false, "kinetic_energy": "H 93%", "motion": "bends C₄H₃O₂N₂S groups"}, {"frequency_cm-1": 826, "symmetry": "B2g", "relative_intensity": null, "raman_active": true, "kinetic_energy": "H 77%, C 15%", "motion": "bends C₄H₃O₂N₂S groups"}, {"frequency_cm-1": 953, "symmetry": "B1u (∥ c)", "relative_intensity": 1, "raman_active": false, "kinetic_energy": "C 47%, N 37%"}, {"frequency_cm-1": 959, "symmetry": "Ag", "relative_intensity": null, "raman_active": true, "kinetic_energy": "C 44%, N 39%"}, {"frequency_cm-1": 1005, "symmetry": "B2u (∥ b)", "relative_intensity": 0, "raman_active": false, "kinetic_energy": "H 37%, N 37%, C 22%"}, {"frequency_cm-1": 1006, "symmetry": "B3g", "relative_intensity": null, "raman_active": true, "kinetic_energy": "N 37%, H 36%, C 22%"}, {"frequency_cm-1": 1024, "symmetry": "B1u (∥ c)", "relative_intensity": 2, "raman_active": false, "kinetic_energy": "N 65%, C 17%"}, {"frequency_cm-1": 1030, "symmetry": "Ag", "relative_intensity": null, "raman_active": true, "kinetic_energy": "N 66%, C 16%"}, {"frequency_cm-1": 1178, "symmetry": "B1u (∥ c)", "relative_intensity": 42, "raman_active": false, "kinetic_energy": "C 44%, H 41%"}, {"frequency_cm-1": 1200, "symmetry": "Ag", "relative_intensity": null, "raman_active": true, "kinetic_energy": "C 44%, H 43%"}, {"frequency_cm-1": 1246, "symmetry": "B3g", "relative_intensity": null, "raman_active": true, "kinetic_energy": "C 44%, H 42%"}, {"frequency_cm-1": 1249, "symmetry": "B2u (∥ b)", "relative_intensity": 0, "raman_active": false, "kinetic_energy": "C 45%, H 40%"}, {"frequency_cm-1": 1313, "symmetry": "B3g", "relative_intensity": null, "raman_active": true, "kinetic_energy": "C 54%, O 25%, H 16%"}, {"frequency_cm-1": 1318, "symmetry": "B2u (∥ b)", "relative_intensity": 8, "raman_active": false, "kinetic_energy": "C 53%, O 25%, H 19%"}, {"frequency_cm-1": 1379, "symmetry": "Ag", "relative_intensity": null, "raman_active": true, "kinetic_energy": "C 84%"}, {"frequency_cm-1": 1398, "symmetry": "B1u (∥ c)", "relative_intensity": 26, "raman_active": false, "kinetic_energy": "C 85%"}, {"frequency_cm-1": 1404, "symmetry": "B2u (∥ b)", "relative_intensity": 0, "raman_active": false, "kinetic_energy": "H 59%, N 22%", "motion": "bends C₄H₃O₂N₂S groups"}, {"frequency_cm-1": 1412, "symmetry": "B3g", "relative_intensity": null, "raman_active": true, "kinetic_energy": "H 66%, N 17%", "motion": "bends C₄H₃O₂N₂S groups"}, {"frequency_cm-1": 1461, "symmetry": "B2u (∥ b)", "relative_intensity": 3, "raman_active": false, "kinetic_energy": "C 63%, H 17%", "motion": "stretches C–N"}, {"frequency_cm-1": 1473, "symmetry": "B3g", "relative_intensity": null, "raman_active": true, "kinetic_energy": "C 66%, N 18%", "motion": "stretches C–N"}, {"frequency_cm-1": 1532, "symmetry": "B1u (∥ c)", "relative_intensity": 34, "raman_active": false, "kinetic_energy": "H 38%, N 30%, C 27%"}, {"frequency_cm-1": 1560, "symmetry": "Ag", "relative_intensity": null, "raman_active": true, "kinetic_energy": "C 33%, H 31%, N 29%"}, {"frequency_cm-1": 1620, "symmetry": "B3g", "relative_intensity": null, "raman_active": true, "kinetic_energy": "C 70%, H 16%"}, {"frequency_cm-1": 1620, "symmetry": "B1u (∥ c)", "relative_intensity": 14, "raman_active": false, "kinetic_energy": "C 62%, H 19%, O 16%", "motion": "stretches C–O"}, {"frequency_cm-1": 1642, "symmetry": "Ag", "relative_intensity": null, "raman_active": true, "kinetic_energy": "H 48%, C 38%"}, {"frequency_cm-1": 1648, "symmetry": "B2u (∥ b)", "relative_intensity": 33, "raman_active": false, "kinetic_energy": "C 47%, H 42%"}, {"frequency_cm-1": 1657, "symmetry": "B2u (∥ b)", "relative_intensity": 46, "raman_active": false, "kinetic_energy": "H 64%, C 26%", "motion": "bends H₂O groups"}, {"frequency_cm-1": 1660, "symmetry": "B3g", "relative_intensity": null, "raman_active": true, "kinetic_energy": "H 94%", "motion": "bends H₂O groups"}, {"frequency_cm-1": 1663, "symmetry": "B1u (∥ c)", "relative_intensity": 1, "raman_active": false, "kinetic_energy": "H 89%", "motion": "bends H₂O groups"}, {"frequency_cm-1": 1676, "symmetry": "Ag", "relative_intensity": null, "raman_active": true, "kinetic_energy": "H 62%, C 25%", "motion": "bends H₂O groups"}, {"frequency_cm-1": 3203, "symmetry": "Ag", "relative_intensity": null, "raman_active": true, "kinetic_energy": "H 92%", "motion": "stretches C–H"}, {"frequency_cm-1": 3203, "symmetry": "B1u (∥ c)", "relative_intensity": 0, "raman_active": false, "kinetic_energy": "H 92%", "motion": "stretches C–H"}, {"frequency_cm-1": 3294, "symmetry": "B2u (∥ b)", "relative_intensity": 100, "raman_active": false, "kinetic_energy": "H 93%", "motion": "stretches N–H"}, {"frequency_cm-1": 3306, "symmetry": "B1u (∥ c)", "relative_intensity": 10, "raman_active": false, "kinetic_energy": "H 92%", "motion": "stretches N–H"}, {"frequency_cm-1": 3335, "symmetry": "B3g", "relative_intensity": null, "raman_active": true, "kinetic_energy": "H 93%", "motion": "stretches N–H"}, {"frequency_cm-1": 3343, "symmetry": "Ag", "relative_intensity": null, "raman_active": true, "kinetic_energy": "H 92%", "motion": "stretches N–H"}, {"frequency_cm-1": 3389, "symmetry": "B3g", "relative_intensity": null, "raman_active": true, "kinetic_energy": "H 94%", "motion": "stretches O–H"}, {"frequency_cm-1": 3396, "symmetry": "B1u (∥ c)", "relative_intensity": 94, "raman_active": false, "kinetic_energy": "H 94%", "motion": "stretches O–H"}, {"frequency_cm-1": 3404, "symmetry": "B2u (∥ b)", "relative_intensity": 20, "raman_active": false, "kinetic_energy": "H 94%", "motion": "stretches O–H"}, {"frequency_cm-1": 3407, "symmetry": "Ag", "relative_intensity": null, "raman_active": true, "kinetic_energy": "H 94%", "motion": "stretches O–H"}, {"frequency_cm-1": 3552, "symmetry": "B3g", "relative_intensity": null, "raman_active": true, "kinetic_energy": "H 94%", "motion": "stretches O–H"}, {"frequency_cm-1": 3553, "symmetry": "B2u (∥ b)", "relative_intensity": 33, "raman_active": false, "kinetic_energy": "H 94%", "motion": "stretches O–H"}, {"frequency_cm-1": 3568, "symmetry": "B1u (∥ c)", "relative_intensity": 65, "raman_active": false, "kinetic_energy": "H 94%", "motion": "stretches O–H"}, {"frequency_cm-1": 3572, "symmetry": "Ag", "relative_intensity": null, "raman_active": true, "kinetic_energy": "H 94%", "motion": "stretches O–H"}]}, "structure": {"cell": {"a": 6.419, "b": 16.696, "c": 8.745}, "sites": [["Na", "8g", 0.25, 0.0061, 0.25], ["C", "4e", 0, 0.25, 0.0371], ["C", "4e", 0, 0.25, 0.3585], ["C", "8h", 0, 0.1773, 0.279], ["O", "8h", 0, 0.0812, 0.6475], ["O", "8h", 0, 0.1078, 0.3363], ["N", "8h", 0, 0.1816, 0.1198], ["H", "4e", 0, 0.25, 0.4821], ["H", "8h", 0, 0.0964, 0.539], ["H", "8h", 0, 0.1307, 0.7064], ["H", "8h", 0, 0.1284, 0.0616], ["S", "4e", 0, 0.25, 0.8459], ["Cl", "4a", 0, 0, 0]], "relaxed_in": "r²SCAN+rVV10", "starting_structure": "a measured one from the Crystallography Open Database"}, "ground_state": {"method": "r²SCAN+rVV10", "program": "dft", "energy_above_hull_meV_per_atom": 73, "magnetic_order": "none"}, "notes_on_the_results": {"notes": ["The second strongest line, at 3396 cm⁻¹, is 94% as strong as the strongest, so a small error could make them change places.", "The Born charges, as means over directions and each element's atoms, are 1.14 for Na, 1.04 for C, −1.34 for O, −1.29 for N, 0.53 for H, −1.04 for S and −1.13 for Cl. A line's dipole needn't follow from the mean Born charges, since their principal values run from −1.71 to 3.68 for C, from −2.77 to −0.70 for O, from −2.60 to −0.28 for N, from 0.03 to 1.36 for H, from −2.21 to −0.34 for S and from −1.74 to −0.81 for Cl.", "The lowest vibration at Γ, at 21 cm⁻¹, is too near zero to tell whether the crystal would distort."]}, "run_times": {"this_property": ["r²SCAN+rVV10 finite-difference Γ-point phonons with their ground state (42 atoms, 24 k-points): 5.6 min on 16 vCPUs (Intel Xeon).", "r²SCAN DFPT permittivity and Born charges with their ground state (42 atoms, 24 k-points, further k-points of its own for the field's response): 20 s on 16 vCPUs (AMD EPYC).", "Together these used 95 vCPU-minutes."]}}